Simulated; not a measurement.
{"formula": "NaVCl2F4", "space_group": "C2/m", "property": "refractive index and optical absorption", "method": {"name": "r²SCAN by independent particles, moved to HSE06's gap, without excitons, local fields, phonons or spin–orbit coupling", "program": "dft", "known_error": "In our tests on 54 crystals with direct gaps over 1.2 eV, it missed the refractive index measured below the gap by 3% on average, while Abbe numbers were about a quarter too high, and absorption near the edge was often only half the measured."}, "notes": ["The onsets share the error of HSE06's gap. We have no test on such crystals, and in our tests on other compounds of early transition metals HSE06 was usually wider than the measured gap, mostly an edge of absorption, by 0.4 to 1.0 eV.", "Coordinates of k are in the reciprocal axes of the conventional cell.", "The remaining notes are on the crystal's structure and ground state.", "The gap of a halide in r²SCAN is typically 25 to 35% too narrow, by our tests."], "values": {"refractive_index_at_long_wavelengths": 1.83, "electronic_permittivity": 3.34, "refractive_index_at_589_nm": 2.07, "refractive_index_at_589_nm_by_polarisation": {"at 3° from c": 1.71, "along b": 1.71, "nearly perpendicular to the bc plane": 2.65}, "birefringence_at_long_wavelengths": 0.538, "birefringence_at_589_nm": 0.943, "abbe_number": null, "onset_of_direct_absorption_at_1_per_μm_eV": 2.63, "onset_above_band_gap_eV": 0.0, "onset_of_direct_absorption_at_10_per_μm_eV": 2.65, "direct_absorption_at_589_nm_per_μm": 0, "efficiency_of_an_ideal_solar_cell_0.5_μm_thick_by_direct_absorption_percent": 10.0}, "structure": {"cell": {"a": 11.621, "b": 5.693, "c": 5.69, "beta": 118.11}, "sites": [["Na", "2a", 0, 0, 0], ["V", "2d", 0, 0.5, 0.5], ["Cl", "4i", 0.2809, 0, 0.3002], ["F", "8j", 0.0033, 0.2782, 0.725]], "relaxed_in": "r²SCAN", "starting_structure": "a calculated one, made by putting other elements into a structure from the Materials Project or the Crystallography Open Database and relaxing it with the learned potential PET-OMat"}, "ground_state": {"method": "r²SCAN", "program": "dft", "energy_above_hull_meV_per_atom": 31, "magnetic_order": "none"}, "notes_on_the_results": {"notes": ["Every transition is moved up by 0.90 eV, which makes the least direct gap 2.63 eV, as in HSE06. That is also its band gap.", "The transition across r²SCAN's least direct gap, at the zone-boundary point k = (0.5, 0.5, −0.5), is weak: its Kane energy 2|p|²/m is 0.40 eV, as a mean over polarisations. No transition at that point up to 3.0 eV higher has a mean Kane energy of 1 eV. But absorption is strong just above that gap, so the transition across the least direct gap doesn't describe the edge.", "Some polarisation reaches 1 per μm at 2.63 eV, and at 2.79 eV all of them do, a spread of 0.16 eV. The first polarisation lies nearly perpendicular to the bc plane and the last at 5° from c, 89° apart.", "Up to 10 eV, the mean ε₂, smoothed by 0.1 eV, has 6 peaks, of which the lowest in energy and the most prominent are 5.3 at 2.9 eV, 10 at 5.8 eV, 2.2 at 8.5 eV and 2.9 at 9.6 eV.", "The mean index rises by 0.5492 from 656 to 486 nm, for an Abbe number of 2.0, which doesn't count, since the crystal absorbs at or near those wavelengths.", "Sunlight (AM1.5G) offers 4.7 mA/cm² above the band gap of 2.63 eV, of which a film 500 nm thick on a mirror, with no reflection at its front, absorbs 4.7. With only the radiative loss of a perfect absorber with that gap, a film's efficiency would be 10.0%."]}, "run_times": {"this_property": ["HSE06 single point with band energies (8 atoms, 60 k-points, bands at 5 k-points): 10 s on 16 vCPUs (Intel Xeon).", "r²SCAN single point with independent-particle optics (8 atoms, 120 k-points, 60-point k-mesh for the optics, 70 bands, k·p interpolation between the k-points): 39 s on 4 vCPUs (Intel Xeon).", "r²SCAN single point with independent-particle optics (8 atoms, 120 k-points, 1 k-point for the optics, 19 empty bands): 18 s on 4 vCPUs (Intel Xeon).", "Together these used 6.5 vCPU-minutes."]}}